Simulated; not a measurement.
{"molecule": "Mo(iPrCp)2", "what": "The cross section and rate for the ionisation of bis(isopropylcyclopentadienyl)molybdenum by electrons, with its polarisability, in the gas", "formula": "C16H22Mo", "ligands": {"iPrCp": "isopropylcyclopentadienyl"}, "about": "Each species is calculated as one molecule in vacuum, in its lowest form found. Molecules are chosen to fill series, and some have never been made.", "series": ["The ions of M(iPrCp)2, in the gas", "The ions of MoX2, in the gas", "The ions of Mo(iPrCp)2Hₙ, in the gas", "The ions of Mo(iPrCp)₂₋ₙHₙ, in the gas"], "method": {"structure": "The lowest form found of the neutral, a triplet, from starts that the learned potential OrbMol-v2 proposed. It was relaxed in ωB97X-D3(BJ), in PySCF.", "cross_section": "The binary-encounter-Bethe (BEB) model of Kim and Rudd (Phys. Rev. A 50, 3954), a formula with no fitted constant, on the binding and kinetic energies of Hartree–Fock orbitals from PySCF 2.15.1. Those are in def2-TZVP. The level with the largest share (100%) of the orbital that ωB97X-D3(BJ)'s ion lacks is moved to ωB97M-V's vertical ionisation energy, as is any that lies above that, and the others keep Hartree–Fock's energies, which are often too deep. The rates depend strongly on those levels, so they're rougher than the peak. It's the total over all the ions that a collision gives, but leaves out excitation followed by autoionisation. Orbitals of like energies are listed together. Atoms beyond Ne have that basis uncontracted, and SBKJC core potentials, after Huo and Kim (Chem. Phys. Lett. 319, 576). Ionisation from those cores is left out.", "on_G₀W₀'s_levels": "The same sum, on ωB97X-D3(BJ)'s orbitals in that basis, with their binding energies from PySCF's G₀W₀ (density-fitted, by analytic continuation), and with no level moved. Each estimates a band of the photoelectron spectrum, without spin–orbit coupling, though beyond about 20 eV a real band often breaks up into satellites. Levels that DFT puts deeper than 40 eV only keep DFT's energies, and are marked so. A level's make-up is Löwdin's, in the free atoms' orbitals. Each spin has levels of its own, which only roughly stand for the ion's multiplets.", "dipole_and_polarisability": "ωB97M-V without its VV10 term, in PySCF, with all electrons in x2c-TZVPPall and diffuse functions. The polarisability is the electronic part alone, from the dipole in small static fields."}, "checks_against_measurements": ["On 1 measured peak cross section of a transition metal's compound, BEB on Hartree–Fock's levels is off by 0.30 Å² (2.0%), but that is too few to judge. BEB on G₀W₀'s levels is off by 9.7%.", "The rates, and the cross sections away from the peak, aren't checked.", "On 23 measured first photoelectron bands of transition metals' compounds (mostly closed shells), G₀W₀ is off by a mean of 0.25 eV (2.6%) and at most 0.7 eV, which passes the limit of 5% that was set beforehand. Their deeper levels aren't checked.", "On 16 measured polarisabilities (of hydrides, halides, three metallocenes and OsO4), ωB97M-V is off by a mean of 0.31 Å³ (3.6%), which passes the limit of 6% that was set beforehand, as do its trends. It had no case like this one, so this counts as unchecked."], "vertical_ionisation_energy_eV": {"ωB97M-V": 5.73, "PBE0-D3(BJ)": 5.65, "r²SCAN-D4": 5.71, "B2GP-PLYP-D3(BJ)": 5.78}, "Hartree–Fock_orbitals_[binding_eV,kinetic_eV,electrons]": [[6.4, 43.5, 1, "moved to the ionisation energy"], [7.9, 45.9, 1], [8.2, 36.6, 1], [8.3, 31.6, 1], [8.6, 30.0, 2], [8.7, 46.8, 1], [9.1, 47.4, 1], [9.5, 34.0, 1], [9.8, 33.7, 2], [10.0, 33.3, 1], [12.7, 33.2, 6], [13.0, 35.5, 6], [13.5, 29.9, 2], [14.3, 33.0, 8], [14.5, 29.8, 4], [14.8, 28.6, 2], [15.0, 32.7, 4], [15.5, 28.2, 3], [15.9, 28.6, 5], [16.5, 27.9, 2], [16.9, 26.0, 2], [18.4, 29.9, 4], [19.5, 31.5, 4], [20.2, 34.9, 4], [22.1, 35.8, 4], [25.2, 35.2, 4], [25.9, 40.7, 8], [29.2, 36.0, 4], [31.6, 39.0, 3], [32.1, 37.2, 1], [47.2, 49.6, 3], [50.7, 49.1, 3], [78.8, 32.8, 1], [81.4, 32.4, 1], [305.5, 435.9, 32]], "BEB_cross_section_Å²": {"8 eV": 0.457, "10 eV": 1.83, "12 eV": 3.88, "15 eV": 7.74, "20 eV": 16.6, "30 eV": 29.7, "50 eV": 40.5, "70 eV": 42.8, "100 eV": 41.5, "200 eV": 32.8, "500 eV": 19.2, "1000 eV": 11.6}, "its_peak": {"eV": 73, "Å²": 42.8}, "BEB_rate_coefficient_for_Maxwellian_electrons_m³_per_s": {"kT = 2 eV": {"value": 2.4e-15, "with_the_methods'_highest_and_lowest_ionisation_energies": [2.4e-15, 2.5e-15]}, "kT = 3 eV": {"value": 1.3e-14, "with_the_methods'_highest_and_lowest_ionisation_energies": [1.3e-14, 1.3e-14]}, "kT = 5 eV": {"value": 6.7e-14, "with_the_methods'_highest_and_lowest_ionisation_energies": [6.7e-14, 6.8e-14]}, "kT = 10 eV": {"value": 3.1e-13, "with_the_methods'_highest_and_lowest_ionisation_energies": [3.1e-13, 3.1e-13]}}, "on_G₀W₀'s_levels": {"G₀W₀_levels_[binding_eV,kinetic_eV,electrons,make-up]": [[5.6, 43.8, 1, "79% Mo 4d, 20% C 2p"], [6.4, 45.5, 1, "82% Mo 4d"], [6.6, 48.0, 1, "81% Mo 4d"], [6.7, 47.4, 1, "81% Mo 4d"], [8.1, 33.6, 2, "92% C 2p"], [8.3, 31.3, 2, "97% C 2p"], [9.1, 36.9, 1, "73% C 2p, 22% Mo 4d"], [9.4, 36.4, 2, "72% C 2p, 24% Mo 4d"], [9.6, 35.9, 1, "71% C 2p, 25% Mo 4d"], [11.7, 35.1, 6, "69% C 2p, 29% H 1s"], [11.8, 38.0, 2, "77% C 2p"], [12.0, 33.8, 4, "75% C 2p, 21% H 1s"], [12.3, 30.6, 2, "76% C 2p, 20% H 1s"], [12.9, 34.5, 6, "72% C 2p, 24% H 1s"], [13.3, 31.2, 7, "69% C 2p, 26% H 1s"], [13.5, 29.8, 2, "67% C 2p, 28% H 1s"], [13.6, 32.5, 3, "69% C 2p, 27% H 1s"], [14.2, 28.8, 4, "75% C 2p"], [14.5, 29.4, 4, "69% C 2p, 24% H 1s"], [15.2, 28.7, 2, "67% C 2p, 25% H 1s"], [15.5, 26.6, 2, "67% C 2p, 24% H 1s"], [16.5, 31.5, 4, "62% C 2p, 21% H 1s"], [17.3, 31.0, 4, "52% C 2p, 26% H 1s"], [17.8, 35.5, 4, "52% C 2p, 24% C 2s"], [19.5, 36.6, 4, "38% C 2p, 33% C 2s"], [22.1, 41.5, 8, "53% C 2s, 30% C 2p"], [22.2, 36.1, 4, "48% C 2s, 33% H 1s"], [25.0, 36.7, 4, "60% C 2s, 20% C 2p"], [26.6, 39.1, 4, "64% C 2s, 22% C 2p"], [42.8, 50.2, 2, "98% Mo 4p", "DFT's"], [44.1, 49.3, 3, "97% Mo 4p", "DFT's"], [45.3, 48.7, 1, "94% Mo 4p", "DFT's"], [70.9, 33.0, 2, "95% Mo 4s", "DFT's"], [279.6, 435.5, 32, "99% C 1s", "DFT's"]], "BEB_cross_section_Å²": {"8 eV": 1.11, "10 eV": 3.2, "12 eV": 5.64, "15 eV": 11.4, "20 eV": 22.2, "30 eV": 37.1, "50 eV": 48.4, "70 eV": 50.3, "100 eV": 48.3, "200 eV": 37.6, "500 eV": 21.8, "1000 eV": 13.1}, "its_peak": {"eV": 69, "Å²": 50.3}, "BEB_rate_coefficient_for_Maxwellian_electrons_m³_per_s": {"kT = 2 eV": 4e-15, "kT = 3 eV": 2e-14, "kT = 5 eV": 9.3e-14, "kT = 10 eV": 4e-13}, "agreement": "Its first level, at 5.56 eV, is 3% below ωB97M-V's vertical ionisation energy. Its peak is 18% above that on Hartree–Fock's levels, and its rate at kT = 3 eV is 50% above theirs."}, "in_ωB97M-V": {"dipole_moment_D": 0.8, "mean_polarisability_Å³": 31.5}, "atoms_in_ωB97X-D3(BJ)_Å": "Mo 0.000 0.000 0.000; C 0.085 -1.169 -1.984; C -0.688 -1.965 -1.091; C -0.407 -3.389 -0.670; C 1.088 -3.665 -0.493; C -1.036 -4.364 -1.676; C -1.827 -1.200 -0.707; C -1.771 0.073 -1.367; C -0.575 0.091 -2.164; H 1.020 -1.469 -2.455; H -0.903 -3.542 0.303; H 1.254 -4.685 -0.111; H 1.622 -3.580 -1.453; H 1.544 -2.951 0.209; H -2.117 -4.185 -1.780; H -0.577 -4.241 -2.671; H -0.888 -5.409 -1.358; H -2.616 -1.544 -0.037; H -2.529 0.854 -1.322; H -0.257 0.890 -2.833; C 0.053 0.677 2.202; C 1.255 -0.055 1.987; C 1.715 -1.282 2.740; C 0.561 -2.220 3.098; C 2.499 -0.862 3.992; C 1.992 0.614 0.967; C 1.254 1.771 0.549; C 0.042 1.810 1.321; H -0.727 0.423 2.918; H 2.409 -1.827 2.076; H -0.133 -1.740 3.807; H -0.014 -2.503 2.203; H 0.938 -3.139 3.576; H 1.847 -0.302 4.684; H 3.347 -0.211 3.730; H 2.890 -1.742 4.527; H 2.966 0.300 0.590; H 1.585 2.518 -0.171; H -0.718 2.589 1.292", "run_times": ["ωB97X-D3(BJ) relaxations of a neutral species, with its vibrations, and its single points in four functionals and with spin–orbit coupling, and its ions at that structure, its Hartree–Fock orbitals and its dipole in small fields, in PySCF (39 atoms): 6,196 s on 32 vCPUs (AMD EPYC).", "ωB97X-D3(BJ) single points of a neutral and its cation, with the neutral's Hartree–Fock orbitals and G0W0 levels, in PySCF (39 atoms): 1,994 s on 32 vCPUs (Intel Xeon)."]}